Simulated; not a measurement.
{"property": "capture of carriers at a defect's level", "host": "monoclinic HfO₂", "formula": "HfO2", "space_group": "P2_1/c", "defect": "Ba on a site of Hf next to F on a site of O", "symbol": "Ba_Hf–F_O", "level": "(-2/-3)", "lies_on": "site 2 of O's 2 kinds (3 Hf at a mean 2.08 Å in the crystal)", "series": ["Capture at the levels of Ba_Hf–F_O in monoclinic HfO₂", "Capture at the (-2/-3) level of Ba_Hf in monoclinic HfO₂, alone and with a neighbouring defect", "Capture at the (-2/-3) level of F_O in monoclinic HfO₂, alone and with a neighbouring defect"], "method": "Every value is calculated by DFT, and not measured, in our plane-wave PAW DFT code. Each is under its method's name: the screened hybrid HSE06; DD-r²SCAN, which is r²SCAN with a share of 1/ε∞ = 0.22 of unscreened exact exchange; the middle-range hybrid HISS; or plain r²SCAN, whose gap is too narrow. The cell has 144 sites, on r²SCAN's lattice, with one mean-value k-point and smooth cutoffs centred on 510 eV (HSE06 and HISS) and 570 eV (DD-r²SCAN and r²SCAN). Each charge's start came from a search of many sites, shapes and spins in r²SCAN and HSE06, on an earlier build. HSE06 relaxed those starts. To find two states that a downhill path joins, one charge's structure is then given the other charge and relaxed. Each method relaxed both states at those spins, and followed each along the line through the minima, with closed shells kept unpolarised. Lower electronic states were searched for at both minima's structures, and not at the other points. The points take a looser SCF tolerance than the default, which moved a test's energy by under 0.2 meV. Where the carrier leaves its orbital on the defect, the difference of the two curves is extended as a straight line. Levels have Kumagai and Oba's correction (Phys. Rev. B 89, 195205), and count from that method's own band edges. The ions beyond the cell are added, as a second vibration that a point charge displaces, to the relaxation energies, Huang–Rhys factors, light, barriers and cross-sections. Cross-sections follow Alkauskas, Yan and Van de Walle (Phys. Rev. B 90, 075202), on each method's anharmonic curves. All take HSE06's electron–phonon coupling with the bands within 26 meV of the edge, uncorrected for the cell's charge, and a point charge's Sommerfeld factor at HSE06's harmonic mean mass. That analysis is by our own code. There is no spin–orbit coupling, dispersion term, vibrational entropy or narrowing of the gap by vibrations.", "lab_check": {"result": "This kind missed most of the marks that were set before it was compared with measurements. Only its levels passed. The figures are HSE06's, mostly for Si, Ge and GaN, and no gate oxide or silicon nitride was checked.", "levels": "Passed in HSE06 and DD-r²SCAN, and missed in the other two. 55 of 57 were found, and missed by 0.13 eV on average (10% of the gap), and by up to 0.67. DD-r²SCAN's missed by 0.13, HISS's by 0.18 and r²SCAN's by 0.28. Differences within a host missed by 0.14 eV, which is 90% of their mean size, though those over 0.2 eV had the right sign in 93% of pairs. The only three in oxides (Ga₂O₃ and ZnO) were all about 0.4 eV too shallow (34 to 71% of their depth). HSE06's gaps of GaN and AlN are 8% too narrow, and the other hybrids' 5 to 16% too wide. Oxides' gaps may be further off.", "relaxation_energies": "Missed. 20 were too large by 0.17 eV on average (53% of the measured mean), as an offset and not a factor, and the other hybrids' were larger still. In GaN about 0.07 eV of that comes from how the measured ones are defined. Changes within a host were good to 28%, and those over 0.1 eV had the right sign in 96% of pairs. Ten phonon energies were 37% too low, largely as they leave out the ions beyond the cell.", "light": "Missed. All 16 energies were too low, by 0.45 eV on average (17%; DD-r²SCAN's missed by 12% and HISS's by 11%) and by up to 1.3 in ZnO, though changes over 0.2 eV within a host all had the right sign. Ten widths in GaN were within 11% on average, but their order was unreliable.", "cross_sections": "Missed badly. 30 of 44 got a value. The 16 that release under three times their relaxation energy were off by a median factor of 10, and by up to 10⁵. The other 14 were off by a median factor of about 6,000, and by up to 10¹⁰ or more, nearly all too low, as were all 7 at attractive centres.", "barriers": "Missed. The cross-sections' own had a value for only 11, which missed by 0.02 eV on average, or as much as their size. Of the 16 classical barriers on the curves, 8 were under 0.1 eV, and the rest were 0.12 to 2.3 eV. So a high barrier or a small cross-section here doesn't show that the real capture is slow."}, "known_error": "A random sample, of 69 levels of 25 defects, was repeated in HSE06 in a cell about twice as large, at one k-point. In gaps over 2 eV the levels moved by 0.3% of the gap on average, the relaxation energies by 1.5% of their mean and the barriers by 5% of theirs. In narrower gaps those were 1.3%, 7% and 27%, the last mostly in a few cases. Cross-sections typically moved under twofold, but at worst by over 10⁵ (in Ge). By the later, fuller set of those repeats, about one in nine distances between the minima, and one in seven Huang–Rhys factors, moved by 10% or more. Searching 26 crossings in all coordinates changed their barriers by about 20% of their mean, and lowered 5 by over 0.1 eV. In a small cell, VASP's HSE06 repeated 172 sums of the two relaxation energies to 0.3% of their mean in the wider gaps, and to 0.5% in the narrower. In one more it ended in another electronic state, and was 55% higher. A barrier that rests on an extended curve is rough. Searching 61 defects again, with three times the random moves, found a lower state at 7 of their 183 stable charges (4%).", "definitions": "Q is the mass-weighted distance along the straight line from the higher charge's minimum (x = 0) to the lower's (x = 1). A charge's relaxation energy is its energy at the other's structure above its own minimum. Its phonon energy is from the cell's curvature along Q about that minimum, and its Huang–Rhys factor counts the phonons in its relaxation. A barrier on the curves is the least classical energy at which the two states meet, with the carrier at its band's edge. Tunnelling or a crossing off the line can make a real activation energy far lower, and a repulsive centre's field adds to it. Marcus's is (released − λ)²/4λ, for the mean relaxation energy λ, where the two are within twofold. A capture is inverted if it releases more than the final charge's relaxation energy. Light's energies are vertical ones, between the level and that band's edge. They're given where they lie in the gap and both charges keep the carrier on the defect, and don't show that it glows. A width is at half height, for a Gaussian. It takes one vibration along the line for all those in the cell, and so is narrower than they would give wherever soft and stiff ones both take part. A cross-section is for direct capture by many phonons alone, into one final structure, and is the coefficient over √(3kT/m), with the density-of-states mass. It leaves out capture through excited or hydrogen-like states, other vibrations, Auger capture and light, so a real one can be far larger. The carrier is taken to be in its band, though many oxides trap holes by themselves. A host's atom between the sites, with an empty site beside it, has sometimes just swung aside by about 1 Å, with its bonds whole. A small v is a vacancy.", "notes_with_values_in_HSE06_unless_they_name_another_method": ["In this host HSE06 traps a hole with no defect, about 0.11 eV from its band's edge. So a defect binds one only by as much as its level is deeper than that.", "Some of these results are doubtful; see the notes after them."], "band_gap_eV": {"HSE06": 5.72, "DD-r²SCAN": 6.58, "HISS": 6.58, "r²SCAN": 4.59}, "level_above_valence_band_eV": {"HSE06": 5.54, "DD-r²SCAN": 6.09, "HISS": 6.31, "r²SCAN": 4.7}, "distance_between_the_minima_u½Å": {"HSE06": 2.37, "DD-r²SCAN": 2.39, "HISS": 2.43, "r²SCAN": 2.23}, "longest_move_of_an_atom_Å": {"HSE06": 0.12, "DD-r²SCAN": 0.12, "HISS": 0.13, "r²SCAN": 0.11}, "part_of_each_relaxation_energy_from_ions_beyond_the_cell_eV": 0.28, "states": [{"charge": -2, "net_spin_μB": 1, "structure_in_HSE06": "One Ba lies 0.43 Å from a 7-fold site of Hf, with 7 O at 2.33 to 3.19 Å and 1 F at 2.44 Å. One F lies between the sites, with 2 Hf at 2.04 to 2.28 Å, 3 O at 2.29 to 2.50 Å and 1 Ba at 2.44 Å. A 3-fold site of O is empty, 1.71 Å from the Ba and 1.08 Å from the F. Those two atoms are 2.44 Å apart.", "relaxation_energy_eV": {"HSE06": 0.88, "DD-r²SCAN": 0.91, "HISS": 0.95, "r²SCAN": 0.79}, "phonon_energy_meV": {"HSE06": 29, "DD-r²SCAN": 29, "HISS": 30, "r²SCAN": 28}, "Huang_Rhys_factor": {"HSE06": 24.0, "DD-r²SCAN": 25.0, "HISS": 26.0, "r²SCAN": 21.0}}, {"charge": -3, "net_spin_μB": 0, "structure_in_HSE06": "One Ba lies 0.48 Å from a 7-fold site of Hf, with 8 O at 2.34 to 3.35 Å and 1 F at 2.50 Å. One F lies between the sites, with 2 Hf at 2.04 to 2.28 Å, 3 O at 2.26 to 2.59 Å and 1 Ba at 2.50 Å. A 3-fold site of O is empty, 1.68 Å from the Ba and 1.19 Å from the F. Those two atoms are 2.50 Å apart.", "relaxation_energy_eV": {"HSE06": 0.78, "DD-r²SCAN": 0.82, "HISS": 0.85, "r²SCAN": 0.65}, "phonon_energy_meV": {"HSE06": 29, "DD-r²SCAN": 30, "HISS": 30, "r²SCAN": 28}, "Huang_Rhys_factor": {"HSE06": 20.0, "DD-r²SCAN": 21.0, "HISS": 22.0, "r²SCAN": 17.0}}], "electron_capture": {"reaction": "Ba_Hf–F_O(-2) + e⁻ → Ba_Hf–F_O(-3)", "centre": "repulsive", "energy_released_eV": {"HSE06": 0.18, "DD-r²SCAN": 0.49, "HISS": 0.27, "r²SCAN": -0.11}, "barrier_on_the_curves_eV": {"DD-r²SCAN": 0.04}, "Marcus's_barrier_eV": {"HSE06": 0.13, "DD-r²SCAN": 0.04, "HISS": 0.11, "r²SCAN": 0.24}, "absorbed_light_that_frees_the_carrier_eV": {"HSE06": 1.06, "DD-r²SCAN": 1.4, "HISS": 1.21, "r²SCAN": 0.68}, "direct_multiphonon_cross_section_at_300_K_cm²": {"HSE06": 3.1e-20, "DD-r²SCAN": 1.2e-18, "HISS": 6.1e-20, "r²SCAN": 1.5e-22}, "its_range_among_the_hybrids_in_decades": 1.6, "in_HSE06": {"coupling_eV_per_u½Å": 0.04, "coupling_taken_at": "Ba_Hf–F_O(-3)", "Sommerfeld_factor_at_300_K": 0.00016, "coefficient_at_300_K_cm³_per_s": 2.9e-13, "cross_section_cm²": {"150 K": 3.1e-22, "450 K": 2.8e-19}, "its_activation_energy_near_300_K_eV": 0.16}}, "hole_capture": {"reaction": "Ba_Hf–F_O(-3) + h⁺ → Ba_Hf–F_O(-2)", "centre": "attractive", "energy_released_eV": {"HSE06": 5.54, "DD-r²SCAN": 6.09, "HISS": 6.31, "r²SCAN": 4.7}, "barrier_on_the_curves_eV": {"HSE06": "over 2.5", "DD-r²SCAN": "over 2.5", "HISS": "over 2.5", "r²SCAN": "over 2.5"}, "Marcus's_barrier_eV": {"HSE06": "over 2.5", "DD-r²SCAN": "over 2.5", "HISS": "over 2.5", "r²SCAN": "over 2.5"}, "emitted_light_eV": {"HSE06": 4.66, "DD-r²SCAN": 5.18, "HISS": 5.36, "r²SCAN": 3.91}, "its_width_at_0_K_eV": {"HSE06": 0.49, "DD-r²SCAN": 0.49, "HISS": 0.5, "r²SCAN": 0.47}, "doubts_on_the_cross_section": "In HSE06 the capture releases over three times its relaxation energy, where one vibration gives far too little, and other routes usually take over. An attractive centre often captures much faster through its hydrogen-like states.", "direct_multiphonon_cross_section_at_300_K_cm²": {"HSE06": "under 1e-24", "DD-r²SCAN": "under 1e-24", "HISS": "under 1e-24", "r²SCAN": "under 1e-24"}, "in_HSE06": {"coupling_eV_per_u½Å": 0.014, "coupling_taken_at": "Ba_Hf–F_O(-2)", "Sommerfeld_factor_at_300_K": 45.0}}, "agreement_between_methods": {"the_level_lies": {"in the gap's upper half": "HSE06, DD-r²SCAN and HISS", "outside the gap": "r²SCAN"}, "the_lower_barrier_on_the_curves_is": {"the electron's": "HSE06, DD-r²SCAN, HISS and r²SCAN"}, "the_electron's_capture_is": {"not inverted": "HSE06, DD-r²SCAN, HISS and r²SCAN"}, "the_hole's_capture_is": {"inverted": "HSE06, DD-r²SCAN, HISS and r²SCAN"}, "range_of_λ_among_the_hybrids_as_percent_of_its_mean": 8}, "atoms_in_HSE06": {"orbital_that_takes_the_carrier": "By Löwdin's projections at x = 0.5 and one k-point, which can make like atoms differ, it has 28% on Hf1 (mostly d), 16% on Hf4 (mostly d), 12% on Hf2 (mostly d), 10% on Hf5 (mostly d) and 6% on Ba1 (mostly d), and 6% on the half of the atoms that is furthest from the defect.", "bonds_and_near_distances_that_change_most_Å_from_-2_to_-3": ["Hf3–F1 2.908 → 2.805", "O11–Hf6 2.244 → 2.169", "O12–Ba1 3.414 → 3.355", "O14–Hf4 2.101 → 2.156", "Ba1–F1 2.445 → 2.496", "O13–Hf1 2.161 → 2.212"], "columns": "atom | place at x = 0, in Å from the defect's middle | move to x = 1, in Å | moments at x = 0 and 1, in μB | Bader charges likewise", "nearest_atoms": ["Ba1 | -0.90 0.88 -0.51 | 0.04 -0.03 -0.02 | 0.08 0.00 | 1.52 1.48", "F1 | 0.40 -0.89 0.56 | -0.03 -0.10 0.06 | 0.03 0.00 | -0.83 -0.83", "Hf1 | 1.76 -1.56 -0.82 | -0.01 0.06 0.01 | 0.30 0.00 | 2.47 2.20", "Hf2 | 1.27 0.64 2.01 | 0.01 0.00 -0.08 | 0.06 0.00 | 2.73 2.63", "O1 | -0.03 -0.75 2.80 | -0.02 0.03 0.02 | 0.00 0.00 | -1.34 -1.34", "O2 | -0.09 3.00 -1.05 | -0.01 0.01 0.01 | 0.00 0.00 | -1.34 -1.34", "O3 | -2.08 -0.62 -1.95 | -0.01 -0.01 -0.01 | 0.00 0.00 | -1.39 -1.39", "O4 | 2.83 -0.47 0.92 | 0.07 -0.03 0.03 | 0.04 0.00 | -1.44 -1.44", "O5 | -0.03 -2.68 -1.13 | -0.02 0.01 0.00 | 0.00 0.00 | -1.36 -1.36", "O6 | -0.37 1.74 1.79 | 0.01 0.01 -0.04 | 0.00 0.00 | -1.34 -1.34", "O7 | -2.45 2.22 -2.11 | 0.00 -0.01 0.00 | 0.00 0.00 | -1.40 -1.40", "O8 | -2.47 -0.63 0.94 | 0.00 0.00 0.00 | 0.00 0.00 | -1.39 -1.39", "O9 | 0.84 -0.82 -2.58 | 0.02 -0.06 -0.04 | 0.04 0.00 | -1.41 -1.40", "O10 | -2.88 2.25 0.75 | 0.00 -0.01 -0.01 | 0.00 0.00 | -1.40 -1.40", "Hf3 | -1.65 -1.94 2.33 | 0.02 0.01 0.00 | 0.00 0.00 | 2.77 2.76", "O11 | 2.26 2.22 0.69 | 0.04 0.08 0.04 | 0.03 0.00 | -1.44 -1.44", "O12 | 0.34 1.71 -3.58 | -0.01 -0.01 0.03 | 0.00 0.00 | -1.38 -1.38", "Hf4 | 3.78 1.05 -0.32 | -0.07 -0.01 0.00 | 0.14 0.00 | 2.69 2.58", "Hf5 | 2.08 0.65 -3.33 | 0.00 0.00 0.06 | 0.08 0.00 | 2.73 2.67", "O13 | 2.77 -3.07 -1.98 | 0.01 0.00 0.01 | 0.01 0.00 | -1.41 -1.41", "Hf6 | 3.45 3.25 2.29 | 0.01 0.01 0.00 | 0.01 0.00 | 2.76 2.76", "O14 | 5.58 -0.01 -0.06 | 0.00 0.00 0.00 | 0.00 0.00 | -1.37 -1.37"]}, "curves_in_HSE06": {"columns": "x | Q in u½Å | the cell's energy in eV above its own minimum, of Ba_Hf–F_O(-2) | of Ba_Hf–F_O(-3). Brackets mark a point that the curve leaves out, as one charge's electrons are changing their state there or before it, and a dash one that wasn't obtained.", "points": ["-3.14 | -7.43 | (3.306) | –", "-1.93 | -4.58 | (1.108) | –", "-1.07 | -2.53 | 0.543 | (1.270)", "-0.49 | -1.17 | 0.130 | (0.940)", "0.00 | 0.00 | 0.000 | 0.493", "0.25 | 0.59 | 0.036 | 0.290", "0.50 | 1.18 | 0.145 | 0.134", "0.75 | 1.77 | 0.331 | 0.034", "1.00 | 2.37 | 0.595 | 0.000", "1.51 | 3.57 | 1.375 | 0.152", "2.00 | 4.73 | 2.462 | 0.611", "2.50 | 5.92 | 3.889 | 1.408", "3.02 | 7.14 | 5.725 | 2.606"]}, "host_crystal": {"primitive_cell_Å": ["5.1136 0.0000 -0.0068", "0.0000 5.1816 0.0000", "-0.8647 0.0000 5.2237"], "supercell_matrix": [[-1, 2, -1], [1, 2, 1], [2, -1, -1]], "nearest_image_Å": 12.4, "means_over_directions_in_r²SCAN": {"optical_permittivity": 4.55, "static_permittivity": 17.6, "mean_longitudinal_optical_phonon_meV": 83}, "masses_of_one_band_and_valley_in_HSE06": {"electron": {"density_of_states": 1.6, "harmonic_mean": 1.3}, "hole": {"density_of_states": 3.1, "harmonic_mean": 2.7}}}, "notes_on_the_results": {"notes_with_values_in_HSE06_unless_they_name_another_method": ["In Ba_Hf–F_O(-2), F has left its site.", "Ba_Hf–F_O(-2) is never the lowest charge (a negative U), by at least 0.09 eV: -1 and -3 are equal at 5.63 eV from the valence band's edge.", "In Ba_Hf–F_O(-3), F has left its site.", "In r²SCAN the level lies outside the gap, so one of the two charges would give up its carrier to a band."]}, "run_times": ["HSE06 relaxation and search for lower electronic states in our DFT code, 3 runs (144 atoms): 33 to 38 s each on one H100.", "HSE06 in our DFT code: both charges' relaxations, the points of both curves, and the searches for lower electronic states (144 atoms): 266 s on one H100.", "HSE06 relaxation of the perfect supercell, and band edges in the primitive cell, in our DFT code (144 atoms): 19 s on one H200.", "HSE06 electron–phonon couplings with the band edges in our DFT code (144 atoms): 162 s on one H100.", "DD-r²SCAN in our DFT code: both charges' relaxations, the points of both curves, and the searches for lower electronic states (144 atoms): 399 s on one H100.", "DD-r²SCAN relaxation of the perfect supercell, and band edges in the primitive cell, in our DFT code (144 atoms): 26 s on one H200.", "HISS in our DFT code: both charges' relaxations, the points of both curves, and the searches for lower electronic states (144 atoms): 307 s on one H100.", "HISS relaxation of the perfect supercell, and band edges in the primitive cell, in our DFT code (144 atoms): 49 s on one H200.", "r²SCAN in our DFT code: both charges' relaxations, the points of both curves, and the searches for lower electronic states (144 atoms): 1,571 s on 32 vCPUs (AMD EPYC 9755).", "r²SCAN relaxation of the perfect supercell, and band edges in the primitive cell, in our DFT code (144 atoms): 21 s on 32 vCPUs (AMD EPYC)."]}